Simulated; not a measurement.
{"defect": "a dangling bond on N, backed by three Si", "passivant": "S in place of the N", "place": "5.1 Å into the amorphous Si₃N₄ from interface 1, Si(111) under Si₃N₄", "stack": "Si₃N₄ on Si(111)", "series": ["one dangling bond's passivants (at H134, a dangling bond on N, backed by three Si) in a stack of Si₃N₄ on Si(111), by the passivant"], "model": "The clean cell has 280 atoms and is 11.5 × 13.3 Å in the plane. It repeats 15 Å of Si and 12 Å of amorphous Si₃N₄, with no vacuum. In the plane the Si has r²SCAN's lattice constant (a = 5.444 Å). The film is one small network of about 2.8 g/cm³, which stands in for the glass. 15% of its atoms are H, which its band edges and permittivity leave out. The channel's atoms with one, two and three bonds to N number 11, 0 and 0 at interface 1, and 11, 0 and 0 at interface 2. The cell has one twofold N atom and one fourfold N atom. The cell is one of 48 networks that were annealed by switching bonds under a model of springs, with 25 H atoms on chosen sorts of site. The learned potential PET-MAD relaxed the lowest, and r²SCAN chose among eight for a low energy, a clean gap, a small field in the channel and a usual density. The cell was aged until 47 anneals and pushes with PET-MAD proposed nothing that r²SCAN put 0.01 eV lower. r²SCAN then relaxed its atoms and its period. A real interface has many local structures, and this is only one.", "method": "Plane-wave PAW DFT in our DFT code, with waves that fade out about a cutoff of 510 eV and end at 561, the one k-point (¼, ¼, ¼) and 0.01 eV of Gaussian smearing. The meta-GGA r²SCAN and the screened hybrid HSE06 each relaxed all the atoms, at a fixed lattice. The learned potential PET-MAD, which knows no charge, relaxed 12 starts of the bare defect and 17 with the passivant, and proposed their forms. Rough neutral single points, and then the relaxed states' orbitals, suggested which charges could be stable with the Fermi level between about -1.5 and 2.7 eV on HSE06's scale below. No charge past ±4 was tried, nor past ±2 in a cell that differs from the clean one only by an O atom or an added H. r²SCAN relaxed the likeliest forms, and any that were built by rule, with the charge 0 or −1 when bare and 0 with the passivant. HSE06 relaxed the lowest of them, and further starts. Each charge's lowest state was then solved again with a free spin and a search for lower electronic states. A charge counts only if it stays at the defect, and its periodic images are removed by this study's own solution of Komsa and Pasquarello's model for layered dielectrics. The single points are only of the charges that HSE06 holds. So small a cell can't show a shallow level. A layer's band edges are calculated apart, in the same functional on a k-mesh, and lined up by the potential at its inner atoms. They are the bulk material's, and lack a thin layer's confinement, though a monolayer's are those of the lone sheet. A crystal's have r²SCAN's shift from spin–orbit coupling, which nothing else has, and a glass's lie in the tails of its bands. No energy has vibrations or temperature.", "known_errors": "Against 10 measured activation energies of H₂'s reaction with dangling bonds and of the H's loss, with zero-point terms, HSE06 was 0.35 eV off on average (16% of their size). That missed our marks, but beat predicting no change between like cases. The others' mean misses were: HISS 0.36 eV (17%), r²SCAN 0.39 eV (18%). At the Si and Ge of a channel, its barriers counted from H₂ in the gas were on average 0.33 eV too low (21%), and its energies to free an H atom 0.48 eV too high (18%). Some of the measured barriers count from H₂ dissolved in the oxide, which could move that first error by 0.1 eV (6%) either way. Those are all in Si, SiGe, SiC or SiO₂, and no other material's, passivant's or step's energy was checked. r²SCAN's anharmonic X–H stretches were on average 2.6% from 12 measured ones, some of them on free surfaces. That failed our check, as it did no better between like cases than predicting no change. Against 10 measured levels of dangling bonds at Si and SiC under SiO₂, HSE06 was 0.58 eV off on average (28% of the gap). That failed our check, as it did no better between like cases than predicting no change. On Si its +1/0 levels were on average 0.31 eV too low (28%), and its 0/−1 levels 0.13 eV too high (12%). On SiC those of a C adatom over a second-layer C, which may not be the measured centre, were 2.01 eV too high (62%). Against 46 measured levels of main-group defects in bulk crystals, placed in the middle of such stacks' channels, HSE06 gave a value for 43, and was 0.13 eV off on average (7% of the gap). That missed our marks, but beat predicting no change between like cases. Against 24 measured levels of transition metals placed likewise, HSE06 was 0.18 eV off on average (13% of the gap). That passed our check. Against 9 measured levels in insulators, which are less surely assigned, HSE06 gave a value for 7, and was 0.54 eV off on average (8% of the insulator's calculated gap), mostly too low. That missed our marks, but beat predicting no change between like cases. Against 36 measured valence offsets at insulators, HSE06 was 0.73 eV off on average (36% of their size), mostly too low. That missed our marks, but beat predicting no change between like cases. HSE06's isotropic hyperfine couplings were a median of 22% from 9 measured ones. That missed our marks, but beat predicting no change between like cases. This stack's HSE06 barrier for holes from Si into amorphous Si₃N₄, as a mean over its interfaces, is 0.50 eV (26%) under the median of 5 laboratories' measurements. This stack's HSE06 barrier for electrons from the valence edge of Si into amorphous Si₃N₄, as a mean over its interfaces, is 0.13 eV (4%) under one laboratory's measurement. At the nitride's K centre (a dangling bond on Si with three N behind it), HSE06 had the neutral's spin on that Si, as measured, at 6 of 6 sites, and the measured negative U at 2 of 6 sites (with no value at 1). The mean of its two levels was 1.22 eV too low (27% of the gap). This is no independent check. A 4×4 k-mesh moved r²SCAN's formation energies of seven defects by up to 0.03 eV (about 1%) in a stack on Si that is 12 Å wide, and a Si vacancy's by 0.18 eV (about 5%) in one of 11 Å. The search for forms had one round unless the method says two, and it can miss a lower one, above all in a glass. After one round, a harder search put some charge over 0.1 eV lower in r²SCAN in 18 of 70 random defects, by 0.55 eV on average (19% of those formation energies) and up to 1.3. After two, a third round did so in 8 of 50 others, by 0.47 eV on average (23% of those formation energies) and up to 1.0. A state with fewer than two unpaired electrons had our DFT code's light search for lower electronic states, and its standard one lowered none of 180 such states. In 139 defects, VASP's r²SCAN levels on the same structures differed by 0.02 eV on average (0.8% of the first layer's HSE06 gap). In 73 cases drawn at random, a wider search from another seed found a passivated form over 0.1 eV lower in r²SCAN for 21, by up to 3.44 eV (74% of its binding energy). In 69 cases, VASP's r²SCAN binding energy on the same structures differed by 0.03 eV on average (0.5%).", "notes": ["Bare: None of the other charges that were tried gave HSE06 a deep level in that range. This cell can't show a shallow level.", "Bare: The defect may have further levels in its own layer's wider gap, since a charge whose orbital lies in the bands of Si can't be kept on it here.", "With the passivant: No other charge was run, as no form had an orbital at the defect that could take one in that range. This cell can't show a shallow level.", "With the passivant: The defect may have further levels in its own layer's wider gap, since a charge whose orbital lies in the bands of Si can't be kept on it here."], "conventions": "Edges, levels and orbitals count from each functional's own valence edge of Si, where that layer comes nearest to the bare defect. A built-in field makes that edge vary with depth, which moves any energy that changes the charge. A binding energy is what it takes to remove the passivant, and a reaction energy is negative where passivation gives energy off. A solid element has its r²SCAN structure, a dense k-mesh, and no spin unless it's Cr, Mn, Fe, Co or Ni. An energy at an edge or at mid-gap has the Fermi level there in Si, and each defect in its lowest held charge. Atoms keep their numbers in the clean stack, added ones follow those, and z runs across the layers. Each near atom is at its periodic image nearest the defect, so a bond may cross the cell's edge. An IAO charge is an atom's charge in our DFT code's intrinsic atomic orbitals.", "band_edges_eV": {"HSE06": {"Si": {"valence": 0.0, "conduction": 1.13}, "amorphous Si₃N₄": {"valence": -1.46, "conduction": 2.98}}, "HISS": {"Si": {"valence": 0.0, "conduction": 1.41}, "amorphous Si₃N₄": {"valence": -1.75, "conduction": 3.52}}, "TASK": {"Si": {"valence": 0.0, "conduction": 1.0}, "amorphous Si₃N₄": {"valence": -1.36, "conduction": 3.16}}, "r²SCAN": {"Si": {"valence": 0.0, "conduction": 0.76}, "amorphous Si₃N₄": {"valence": -1.12, "conduction": 2.43}}, "G₀W₀ from HSE06, in the bulk crystal, on HSE06's scale, with no like correction to the defect's levels": {"known_error": "G₀W₀'s edges aren't shown to be better than the hybrids'. It has no vertex terms or vibrations, its gap of Si is 1.41 eV, or 26% over the 1.12 measured at room temperature, and a start from r²SCAN made seven crystals' gaps 6 to 15% narrower.", "Si": {"valence": -0.55, "conduction": 0.86}}}, "reaction_energy_at_mid-gap_eV": {"exchanging atoms with orthorhombic S₈ and N₂ molecules": {"HSE06": 0.87, "HISS": 0.91, "r²SCAN": 1.11}}, "effect on the gap of Si": {"bare, it has the charge −1 across the gap, as a fixed charge or an ionised acceptor; with the passivant, it is neutral across the gap": ["HSE06", "HISS", "r²SCAN"]}, "lowest_held_charges_as_the_Fermi_level_rises_through_that_gap": {"bare": {"HSE06": ["−1"], "HISS": ["−1"], "TASK": ["−1"], "r²SCAN": ["−1"]}, "passivated": {"HSE06": ["0"], "HISS": ["0"], "r²SCAN": ["0"]}}, "charge_transition_levels_eV": {"bare": "No deep level was found.", "passivated": "No deep level was found."}, "agreement_of_the_functionals": {"all_give_the_reaction_with_the_elements_one_sign": true, "all_give_one_effect_on_the_gap": true}, "bare_at_mid-gap_in_HSE06": [{"charge": "−1", "net_spin_moment_mu_B": 0, "atoms": [{"atom": "N133", "bonds_angstrom": {"Si123": 1.718, "Si204": 1.773, "Si207": 1.787}, "bond_angles_degrees": [82.4, 107.3, 123.1], "iao_charge": -1.11, "iao_charge_in_the_clean_stack": -0.91}], "largest_move_of_a_host_atom_angstrom": {"within 5 Å": 0.18, "beyond": 0.06}, "included_correction_for_periodic_images_eV": 0.12}], "passivated_in_HSE06": [{"charge": "0", "net_spin_moment_mu_B": 0, "atoms": [{"atom": "S281", "bonds_angstrom": {"Si123": 2.142, "Si204": 2.218, "Si207": 2.26}, "bond_angles_degrees": [68.5, 90.8, 108.8], "iao_charge": -0.26}], "new_bonds_angstrom": {"Si123–S281": 2.14, "Si204–S281": 2.22, "Si207–S281": 2.26}, "largest_move_of_a_host_atom_angstrom": {"within 5 Å": 0.19, "beyond": 0.09}, "included_correction_for_periodic_images_eV": 0.0, "near_atoms_angstrom": {"S281": [0.0, 0.0, 0.0], "Si123": [0.55, -0.25, -2.06], "Si204": [-2.09, -0.7, 0.27], "Si207": [-1.49, 1.61, -0.56], "N243": [-2.66, 0.43, -0.87], "H124": [-0.61, 0.27, -2.77], "N274": [0.8, 1.04, 2.56], "H164": [1.18, -2.32, -1.41], "N234": [1.57, 2.49, -0.28], "N279": [-1.67, 2.28, 0.97], "N163": [0.8, -1.88, -2.24], "N245": [-2.39, -0.32, 1.93], "Si193": [1.39, 2.38, 1.51], "N260": [2.11, 0.47, -2.32], "N258": [-2.27, -2.29, 0.04], "N248": [0.44, -3.15, 0.66], "N240": [1.9, -1.48, 2.28]}}], "higher_forms_with_the_passivant": {"charge 0": {"HSE06": [{"eV_higher": 0.18, "net_spin_moment_mu_B": 0, "new_bonds_angstrom": {"Si123–S281": 2.07, "Si204–N247": 1.9, "Si207–S281": 2.15}}], "r²SCAN": [{"eV_higher": 0.17, "net_spin_moment_mu_B": 0, "new_bonds_angstrom": {"Si123–S281": 2.07, "Si204–N247": 1.9, "Si207–S281": 2.15}}]}}, "run_times": ["r²SCAN relaxation in our DFT code, 4 runs (279 to 280 atoms): 68 to 380 s each on 16 vCPUs (AMD EPYC, Intel Xeon).", "search of the defect's forms with the learned potential PET-MAD, 2 runs (279 atoms): 263 to 286 s each on 16 vCPUs (AMD EPYC, Intel Xeon).", "r²SCAN single point with a search for lower states in our DFT code, 2 runs (279 to 280 atoms): 126 to 153 s each on 16 vCPUs (AMD EPYC, Intel Xeon).", "r²SCAN rough single points on the proposed forms in our DFT code, 3 runs (279 atoms): 57 to 126 s each on 16 vCPUs (AMD EPYC, Intel Xeon).", "HSE06 relaxation in our DFT code, 4 runs (279 to 280 atoms): 313 to 1,099 s each on 16 vCPUs (AMD EPYC).", "HSE06 single point with a search for lower states in our DFT code, 2 runs (279 to 280 atoms): 30 to 31 s each on one H200.", "HISS single point with a search for lower states in our DFT code, 2 runs (279 to 280 atoms): 46 to 64 s each on one H200.", "TASK single point with a search for lower states in our DFT code, 2 runs (279 to 280 atoms): 109 to 195 s each on 16 vCPUs (AMD EPYC, Intel Xeon).", "r²SCAN relaxation in our DFT code, 2 runs (279 atoms): 11 to 12 s each on one H100.", "r²SCAN single point with a search for lower states in our DFT code (279 atoms): 11 s on one H100.", "HSE06 relaxation in our DFT code, 2 runs (279 atoms): 19 to 22 s each on one H100.", "HSE06 single point with a search for lower states in our DFT code (279 atoms): 41 s on one H100.", "HISS single point with a search for lower states in our DFT code (279 atoms): 48 s on one H100."]}